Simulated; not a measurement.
{"formula": "LaCu2ScO2Se2", "space_group": "P4mm", "property": "effective masses", "method": {"name": "r²SCAN without spin–orbit coupling or phonons, as the bare bands' conductivity masses, averaged over each edge's carriers at 300 K", "program": "The DFT code and BoltzTraP2 26.3.1"}, "notes": ["A carrier's mass is the harmonic mean over directions.", "The distance to the next band is the least at one k-point, among the states within 0.1 eV of the edge.", "The remaining notes are on the crystal's structure and ground state.", "r²SCAN binds monovalent Cu in oxides too weakly against divalent Cu and the metal, by about 0.1 eV for each Cu atom in our test against measurement. So it makes Cu₂O unstable against CuO and Cu, though the real one is stable.", "r²SCAN puts Cu's and Ag's filled d levels too high, so such a compound's gap is typically 0.6 to 1.1 eV too narrow, and can close."], "caution": "Some of these results are doubtful; see the notes after them.", "values": {"electron_mass_mₑ": 1.1, "electron_masses_by_direction_mₑ": {"in the ab plane": 1.6, "along c": 0.65}, "electron_density_of_states_mass_mₑ": 1.2, "effective_density_of_conduction_states_at_300_K_per_cm3": 3.2e+19, "conduction_bottom_at": "M", "distance_to_the_next_conduction_band_eV": 0.93, "hole_mass_mₑ": 0.81, "hole_masses_by_direction_mₑ": {"in the ab plane": 0.6, "along c": 2.6}, "hole_density_of_states_mass_mₑ": 2.2, "effective_density_of_valence_states_at_300_K_per_cm3": 8.4e+19, "valence_top_at": "Γ", "distance_to_the_next_valence_band_eV": 0.0}, "structure": {"cell": {"a": 3.876, "c": 8.786}, "sites": [["La", "1a", 0, 0, 0], ["Cu", "2c", 0.5, 0, 0.3699], ["Sc", "1b", 0.5, 0.5, 0.7463], ["O", "2c", 0.5, 0, 0.8433], ["Se", "1a", 0, 0, 0.5428], ["Se", "1b", 0.5, 0.5, 0.1851]], "relaxed_in": "r²SCAN", "starting_structure": "a calculated one from the Open Quantum Materials Database"}, "ground_state": {"method": "r²SCAN", "program": "dft", "energy_above_hull_meV_per_atom": 101, "magnetic_order": "none"}, "notes_on_the_results": {"notes": ["Two bands meet at the valence top.", "The gap of these bands, 1.06 eV, is well under HSE06's with spin–orbit coupling, 1.79, so their edges may be other states than the real ones, or have other shapes."], "on_the_method": {"known_error": "These bands' gap is far from HSE06's, which our tests don't cover, and a light band's mass can then be off by a factor of two or more."}}, "run_times": {"this_property": ["r²SCAN single point with band energies, 3 runs (8 atoms, 72 k-points): from 10 s (bands at 1 k-point) to 36 s (bands at 190 k-points) on 4 vCPUs (AMD EPYC), summing to 63 s.", "r²SCAN single point with band energies, 4 runs (8 atoms, 72 k-points): from 13 s (bands at 247 k-points) to 17 s (bands at 320 k-points) on 16 vCPUs (AMD EPYC), summing to 57 s.", "BoltzTraP2, band interpolation and Boltzmann transport (8 atoms, 3 bands, 693 irreducible k-points): 31 s on 4 vCPUs (AMD EPYC).", "Together these used 21 vCPU-minutes."]}}